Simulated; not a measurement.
{"formula": "Hf3RhC", "space_group": "Cmcm", "property": "electric field gradients and quadrupole couplings", "method": {"name": "r²SCAN", "program": "dft", "known_error": "In our tests on 74 crystals, 83 quadrupole couplings of various elements lay typically 10% from the measured ones, and within 25% four times in five, though small ones can be far off."}, "notes": ["The gradients are for atoms at rest. Vzz is the tensor's principal value of largest size. A coupling is the size of eQVzz/h, for the isotope's tabulated quadrupole moment Q (Stone, IAEA, INDC(NDS)-0833, 2021). A site's number counts its element's sites in the structure's order.", "Spin–orbit coupling is left out, which can move the gradients at and beside Hf. In our tests it moved some heavy elements' by next to nothing, and Bi's in Bi₂Se₃ by over half."], "caution": "Some of these results are doubtful; see the notes after them.", "structure": {"cell": {"a": 3.263, "b": 11.611, "c": 8.81}, "sites": [["Hf", "4c", 0, 0.058, 0.25], ["Hf", "8f", 0, 0.3711, 0.0603], ["Rh", "4c", 0, 0.7461, 0.25], ["C", "4a", 0, 0, 0]], "relaxed_in": "r²SCAN", "starting_structure": "a calculated one from the Open Quantum Materials Database"}, "values": {"sites": {"Hf1": {"Vzz_1e21_V_per_m2": -25.1, "asymmetry": 0.69, "Vzz_axis": "along c", "isotope": "177Hf", "quadrupole_coupling_size_MHz": 2049, "highest_NQR_line_MHz": 417}, "Hf2": {"Vzz_1e21_V_per_m2": 20.5, "asymmetry": 0.33, "Vzz_axis": "at 83° to its shortest bond (to C)", "isotope": "177Hf", "quadrupole_coupling_size_MHz": 1670, "highest_NQR_line_MHz": 354}, "Rh": {"Vzz_1e21_V_per_m2": 9.07, "asymmetry": 0.4}, "C": {"Vzz_1e21_V_per_m2": 0.27, "asymmetry": 0.68}}}, "ground_state": {"method": "r²SCAN", "program": "dft", "energy_above_hull_meV_per_atom": 34, "magnetic_order": "none"}, "notes_on_the_results": {"notes": ["At Rh and C, a coarser mesh of k-points may change the gradient by up to a quarter, or by 0.04 × 10²¹ V/m² where it is small."]}, "run_times": {"this_property": ["r²SCAN single point with electric field gradients, 2 runs (10 atoms): 29 s (1,176 k-points) and 36 s (2,430 k-points) on 16 vCPUs (AMD EPYC)."]}}